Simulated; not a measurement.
{"formula": "ZnCr2Se4", "space_group": "Fd-3m", "property": "the band gap in LAK, TASK, mTASK or HLE17, semilocal stand-ins for a hybrid", "method": {"name": "a meta-GGA made for gaps, starting from the crystal as relaxed in r²SCAN", "program": "VASP 6.6.1", "settings": {"functional": "HLE17"}, "run_in": "HLE17", "in_general": "Each meta-GGA is self-consistent on the ground state's structure and magnetic order, without spin–orbit coupling. Against measured gaps, our mean signed errors for s–p semiconductors and for insulators over 4.5 eV were: TASK +0.1 and −0.5 eV, mTASK +0.4 and +0.5, LAK −0.2 and −2.4, HLE17 −0.3 and −1.7, and r²SCAN −0.6 and −2.5. All were low for oxides with empty d shells, and TASK averaged −0.7 in oxides and fluorides. VASP gives the levels, and our own scripts find the band edges. Any check in GPAW calls Libxc through a wrapper of our own for LAK and HLE17, and makes some of its PAW files afresh.", "caveats": ["HLE17's authors scaled its exchange and correlation empirically, partly to match semiconductors' measured band gaps, and this crystal may have been among those used."]}, "values": {"band_gap_in_HLE17_in_eV": 0.38, "excess_of_the_least_direct_gap_over_the_band_gap_in_HLE17_in_eV": 0.37}, "structure": {"origin_choice": 2, "cell": {"a": 10.536}, "sites": [["Zn", "8a", 0.125, 0.125, 0.125], ["Cr", "16d", 0.5, 0.5, 0.5], ["Se", "32e", 0.2594, 0.2594, 0.2594]], "relaxed_in": "r²SCAN", "starting_structure": "a calculated one from the Materials Project"}, "notes_on_the_results": {"notes": ["Band gap in HLE17, by VASP, on the structure and in the magnetic order that r²SCAN gave: 0.38 eV, indirect, from Γ to a point near k = (0.81, 0, 0). Both edges belong to the majority spin. The least direct gap within one spin is 0.74 eV, at a point near k = (0.67, 0, 0). Here k is in the reciprocal axes of the conventional cell.", "Band gap in r²SCAN itself, by our DFT code in the ground state: 0.68 eV, from the top of the valence bands at Γ in the majority spin to the bottom of the conduction bands at Γ in the other.", "Moments within atomic spheres in HLE17: Cr 3.23 μB (r²SCAN has 2.92), Se 0.18 μB (r²SCAN has 0.09)."]}, "run_times": {"this_calculation": ["VASP, HLE17 ground state and band-edge search, including its r²SCAN start (14 atoms, 4×4×4 k-mesh, spin-polarised): 23 min on 16 vCPUs (AMD EPYC)."]}}